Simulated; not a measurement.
{"material": "amorphous SiO₂/largely crystalline HfO₂ with an oxide layer of 75% V and 25% W", "family": "dipole layers between amorphous silica and largely crystalline hafnia", "design": {"dopant": "W", "codopant": "V", "share": 75}, "added_cations_1e14_per_cm2": {"V": 5.44, "W": 1.81}, "method": "Learned potentials made this structure. NEP89 quenched the two films, and PET-MAD relaxed them, and then, with every mass set to 25 u, melted the middle of the stack at 5000 K, held it at 3200 K for 4.5 ps, cooled it to 1400 K in 9 ps and then to 100 K, and relaxed it. r²SCAN at 500 eV (PAW, Γ point, dipole correction) then relaxed it for up to 12 steps, towards 0.12 eV/Å. Atoms tagged 0 stayed where the potentials put them, and those tagged 2 moved as one body. The undoped stacks' and crystalline oxides' values were calculated beforehand in the DFT code, with the same PAW files. A threshold shift is the vacuum step of a blank, which is the same stack with a layer of HfO₂, less this stack's.", "check_against_measurements": "This method missed its check: for six elements, differences between mean shifts were 0.32 V off, where 0.25 was allowed and predicting no change gives 0.44. That supports a large change's direction, and not its size. The other quantities are unchecked. No measured shift was compared for V. No measured shift was compared for W.", "limits": "There is no silicon channel, gate metal or fixed charge, and the layer was put at the interface by hand. The potentials have no explicit long-range electrostatics. PET-MAD's energies favour large dipoles more than r²SCAN's do, so it probably exaggerates differences between layers. The slab's free faces can set its gap. The melt's height is fixed by an assumed volume for each oxide, which the added thickness mostly repeats.", "note": "This is one small glass. Its step scatters from glass to glass by 0.6 to 1.2 V, depending on the layer, so only the mean of many is a prediction. A state's shares are as the DFT code divides it among the atoms, and another division would give other shares.", "zero_of_the_shifts": "The blank only adds HfO₂ to HfO₂, which should shift nothing, yet its vacuum step lies 0.26 ± 0.05 V from that of the stack with no layer, for an unknown cause. So the zero of these shifts is unsure by about that much, and those from the blank were mostly more negative than the measured ones. This layer's mean shift is negative from the blank and positive from the stack with no layer, so the calculation doesn't show which way it moves a threshold.", "threshold_shift_of_all_cells_V": {"mean": -0.19, "standard_error": 0.072, "cells": 119, "mean_from_the_stack_with_no_layer": 0.081}, "left_out_of_the_mean_because": "the gap was under 0.2 eV", "r2SCAN": {"vacuum_step_hafnia_less_silica_eV": -2.329, "slab_gap_eV": 0.127, "highest_filled_state_shares": {"Si": 0.07, "O": 0.92, "Hf": 0.0, "V": 0.01, "W": 0.0}, "lowest_empty_state_shares": {"Si": 0.01, "O": 0.27, "Hf": 0.02, "V": 0.61, "W": 0.1}, "threshold_shift_V": -0.073, "largest_force_left_eV_per_angstrom": 0.103, "dopants": {"V": {"effective_coordination_number": 3.98, "oxygen_bond_angstrom": 1.737, "share_of_its_oxygens_on_Si": 0.36, "share_of_its_oxygens_on_Hf": 0.36}, "W": {"effective_coordination_number": 4.97, "oxygen_bond_angstrom": 1.868, "share_of_its_oxygens_on_Si": 0.18, "share_of_its_oxygens_on_Hf": 0.45}}, "Si_O_Si_bridges": 42, "oxygens_on_one_Si": 12, "O_O_bonds": 0}, "structure_from_the_learned_potentials": {"cell_angstrom": [10.5, 10.5, 30.0], "elements": "Si O O O O O Si Si Si O O Si O O O O Si O Si O O Si Si O O O Si O O Si O O Si Si O Si O Si O O Si Si Si O O O O O Si O O O O O O O O O Si O O O Si O Si O Si O O O Si O Hf Hf Hf O O O O O O O O O O O O Hf Hf Hf O O Hf Hf Hf O Hf Hf O Hf Hf O O O O O Hf O O O Hf Hf O Hf O O O Hf O Hf O O O O O O O O Hf O O O O O O Hf Hf Hf O Hf O O O O O O V O O V V O O W O O O O V O O O O O O O V O O V O O W", "tags": "11100010111010010101100000010100011110001100100101010010101101101001010122221122211221111112112221212121112211112111221221111222221221212221112211111111111111111111111111111", "positions_angstrom": [[1.47, 4.966, 13.081], [5.432, 9.457, 14.369], [4.298, 0.196, 9.762], [1.648, 9.165, 5.624], [3.771, 7.743, 5.246], [7.476, 1.032, 5.887], [0.588, 10.178, 11.373], [8.667, 5.42, 8.3], [7.112, 1.747, 11.981], [0.706, 0.905, 12.463], [7.682, 8.994, 12.866], [5.131, 8.196, 6.033], [8.66, 1.358, 11.856], [7.151, 5.95, 8.18], [3.136, 3.356, 7.189], [4.139, 9.48, 12.114], [9.757, 3.975, 6.278], [1.135, 9.356, 16.424], [4.71, 3.02, 7.161], [3.341, 0.757, 14.05], [1.533, 4.273, 9.407], [0.182, 9.459, 6.24], [2.316, 7.725, 5.942], [6.136, 0.165, 7.909], [9.752, 8.157, 5.902], [8.655, 4.036, 7.466], [6.038, 0.501, 6.349], [10.307, 0.351, 10.134], [9.465, 2.635, 5.472], [0.268, 4.489, 10.441], [4.958, 1.707, 6.223], [1.26, 6.576, 5.523], [10.224, 6.617, 6.088], [3.583, 9.461, 10.58], [6.432, 1.513, 10.52], [4.0, 9.756, 13.705], [8.008, 5.115, 14.552], [5.891, 5.716, 7.191], [1.317, 1.88, 8.491], [0.708, 3.971, 6.995], [5.521, 1.146, 9.197], [7.117, 3.764, 14.243], [0.189, 0.71, 8.65], [9.818, 6.382, 7.659], [9.604, 3.829, 16.633], [0.458, 9.828, 7.816], [9.933, 0.17, 5.524], [6.48, 0.812, 13.13], [9.016, 1.282, 6.24], [0.272, 5.108, 14.177], [6.062, 6.858, 6.017], [10.406, 3.152, 11.287], [9.345, 1.273, 7.861], [4.539, 5.926, 8.083], [3.707, 7.982, 9.865], [2.402, 7.455, 7.552], [9.186, 6.925, 12.934], [9.585, 5.311, 5.349], [10.023, 2.038, 12.391], [0.963, 5.402, 11.62], [4.741, 8.423, 7.604], [2.006, 9.74, 10.77], [6.922, 9.945, 13.907], [5.104, 2.772, 8.706], [8.778, 8.234, 11.905], [5.697, 9.625, 5.526], [1.774, 3.389, 8.06], [9.399, 5.031, 9.753], [5.662, 4.224, 6.591], [7.046, 3.243, 12.704], [3.788, 7.325, 8.359], [8.324, 7.772, 10.507], [4.395, 4.47, 24.314], [7.895, 9.723, 24.332], [6.144, 1.806, 23.218], [7.895, 0.691, 22.94], [4.442, 7.079, 19.104], [1.778, 6.834, 16.19], [6.146, 8.429, 24.702], [4.396, 3.218, 22.729], [7.898, 8.472, 22.747], [6.208, 10.476, 17.321], [9.682, 6.688, 18.184], [6.142, 5.618, 24.747], [6.141, 0.372, 24.754], [2.634, 9.896, 21.017], [6.184, 2.105, 21.067], [2.603, 6.152, 19.178], [4.346, 8.639, 20.567], [6.413, 6.363, 19.276], [5.969, 7.413, 21.106], [4.395, 0.69, 22.932], [7.544, 3.738, 17.36], [0.944, 3.584, 20.587], [4.394, 9.725, 24.329], [0.894, 0.692, 22.933], [0.894, 4.472, 24.32], [7.85, 3.454, 20.605], [4.397, 8.47, 22.746], [5.944, 0.755, 19.214], [7.893, 4.47, 24.318], [8.113, 6.87, 20.323], [2.644, 0.375, 24.75], [7.544, 2.414, 18.83], [2.045, 3.418, 13.247], [2.852, 4.617, 20.547], [2.646, 7.06, 23.227], [9.641, 3.178, 24.693], [9.484, 1.977, 20.928], [6.004, 4.631, 20.411], [4.445, 3.386, 20.69], [0.99, 8.732, 20.556], [9.648, 8.431, 24.703], [7.733, 8.901, 20.585], [2.634, 7.317, 20.974], [7.908, 0.015, 19.253], [7.895, 5.946, 22.934], [9.644, 1.809, 23.222], [6.19, 5.323, 17.345], [9.646, 7.062, 23.228], [2.646, 5.619, 24.747], [9.669, 9.668, 20.724], [1.12, 1.977, 15.451], [5.989, 9.946, 20.807], [2.631, 2.124, 21.147], [2.646, 3.179, 24.685], [0.89, 3.218, 22.736], [9.646, 0.374, 24.754], [2.645, 1.808, 23.216], [7.894, 3.219, 22.732], [9.332, 9.072, 17.428], [9.644, 5.619, 24.748], [0.896, 5.943, 22.933], [10.34, 7.058, 20.922], [0.895, 8.469, 22.746], [9.772, 0.794, 19.278], [0.894, 9.725, 24.328], [6.145, 7.061, 23.226], [6.143, 3.177, 24.687], [2.63, 0.829, 19.568], [5.588, 2.973, 17.072], [9.743, 2.558, 13.898], [4.396, 5.944, 22.929], [2.645, 8.431, 24.7], [9.518, 1.303, 16.993], [8.107, 4.862, 18.977], [2.466, 2.246, 14.516], [4.304, 6.252, 15.65], [9.834, 7.27, 15.584], [0.378, 8.129, 17.043], [9.705, 2.413, 15.755], [3.036, 8.635, 14.421], [7.72, 2.752, 15.432], [4.693, 4.397, 16.446], [3.387, 3.251, 15.544], [10.23, 9.01, 12.027], [6.88, 7.852, 16.146], [0.974, 10.236, 19.082], [9.626, 6.012, 19.667], [9.603, 4.486, 20.927], [3.536, 4.84, 17.771], [0.805, 5.118, 19.24], [1.417, 7.777, 18.624], [6.982, 8.26, 18.667], [5.658, 4.232, 14.757], [4.298, 2.104, 19.173], [9.409, 6.165, 14.396], [2.602, 6.005, 13.586], [7.822, 10.123, 15.252], [2.94, 6.988, 15.008], [4.189, 10.078, 19.051], [0.959, 2.211, 19.155], [7.484, 9.22, 16.957]]}, "structure_after_r2SCAN": {"cell_angstrom": [10.5, 10.5, 30.0], "elements": "Si O O O O O Si Si Si O O Si O O O O Si O Si O O Si Si O O O Si O O Si O O Si Si O Si O Si O O Si Si Si O O O O O Si O O O O O O O O O Si O O O Si O Si O Si O O O Si O Hf Hf Hf O O O O O O O O O O O O Hf Hf Hf O O Hf Hf Hf O Hf Hf O Hf Hf O O O O O Hf O O O Hf Hf O Hf O O O Hf O Hf O O O O O O O O Hf O O O O O O Hf Hf Hf O Hf O O O O O O V O O V V O O W O O O O V O O O O O O O V O O V O O W", "tags": "11100010111010010101100000010100011110001100100101010010101101101001010122221122211221111112112221212121112211112111221221111222221221212221112211111111111111111111111111111", "positions_angstrom": [[1.456, 4.891, 12.954], [5.466, 9.41, 14.257], [4.25, 0.205, 9.699], [1.648, 9.165, 5.624], [3.771, 7.743, 5.246], [7.476, 1.032, 5.887], [0.602, 10.097, 11.347], [8.667, 5.42, 8.3], [7.143, 1.684, 11.849], [0.721, 0.843, 12.424], [7.63, 8.932, 12.64], [5.131, 8.196, 6.033], [8.683, 1.264, 11.77], [7.151, 5.95, 8.18], [3.136, 3.356, 7.189], [4.243, 9.44, 12.008], [9.757, 3.975, 6.278], [1.088, 9.205, 16.108], [4.71, 3.02, 7.161], [3.347, 0.662, 13.888], [1.564, 4.297, 9.38], [0.182, 9.459, 6.24], [2.316, 7.725, 5.942], [6.136, 0.165, 7.909], [9.752, 8.157, 5.902], [8.655, 4.036, 7.466], [6.038, 0.501, 6.349], [10.337, 0.311, 10.128], [9.465, 2.635, 5.472], [0.26, 4.463, 10.356], [4.958, 1.707, 6.223], [1.26, 6.576, 5.523], [10.224, 6.617, 6.088], [3.602, 9.445, 10.519], [6.462, 1.441, 10.418], [4.037, 9.675, 13.583], [7.981, 5.019, 14.411], [5.891, 5.716, 7.191], [1.317, 1.88, 8.491], [0.708, 3.971, 6.995], [5.498, 1.133, 9.147], [7.097, 3.696, 14.006], [0.189, 0.71, 8.65], [9.818, 6.382, 7.659], [9.585, 3.689, 16.396], [0.458, 9.828, 7.816], [9.933, 0.17, 5.524], [6.495, 0.789, 13.018], [9.016, 1.282, 6.24], [0.261, 5.085, 14.041], [6.062, 6.858, 6.017], [10.437, 3.067, 11.121], [9.345, 1.273, 7.861], [4.539, 5.926, 8.083], [3.716, 7.956, 9.859], [2.402, 7.455, 7.552], [9.07, 6.801, 12.679], [9.585, 5.311, 5.349], [10.051, 1.974, 12.23], [0.91, 5.382, 11.537], [4.741, 8.423, 7.604], [2.032, 9.678, 10.787], [6.934, 9.884, 13.719], [5.104, 2.772, 8.706], [8.762, 8.191, 11.695], [5.697, 9.625, 5.526], [1.774, 3.389, 8.06], [9.378, 5.005, 9.74], [5.662, 4.224, 6.591], [7.09, 3.217, 12.465], [3.788, 7.325, 8.359], [8.389, 7.787, 10.267], [4.311, 4.256, 23.939], [7.811, 9.508, 23.957], [6.061, 1.591, 22.842], [7.811, 0.476, 22.565], [4.364, 6.882, 18.77], [1.75, 6.694, 15.935], [6.063, 8.214, 24.327], [4.312, 3.003, 22.354], [7.815, 8.258, 22.372], [6.102, 10.277, 16.964], [9.636, 6.498, 17.816], [6.059, 5.403, 24.372], [6.058, 0.157, 24.378], [2.568, 9.699, 20.654], [6.103, 1.901, 20.696], [2.525, 5.947, 18.845], [4.268, 8.442, 20.205], [6.333, 6.17, 18.944], [5.901, 7.218, 20.748], [4.311, 0.475, 22.557], [7.509, 3.567, 17.042], [0.873, 3.375, 20.22], [4.311, 9.51, 23.954], [0.811, 0.477, 22.558], [0.811, 4.257, 23.945], [7.788, 3.251, 20.256], [4.313, 8.255, 22.371], [5.856, 0.551, 18.838], [7.81, 4.256, 23.943], [8.045, 6.674, 19.984], [2.561, 0.16, 24.375], [7.488, 2.228, 18.48], [1.977, 3.323, 13.054], [2.78, 4.412, 20.196], [2.563, 6.846, 22.852], [9.558, 2.964, 24.318], [9.397, 1.764, 20.562], [5.932, 4.419, 20.038], [4.371, 3.178, 20.32], [0.912, 8.546, 20.215], [9.564, 8.216, 24.328], [7.656, 8.7, 20.226], [2.551, 7.113, 20.63], [7.824, -0.203, 18.838], [7.812, 5.731, 22.559], [9.56, 1.594, 22.846], [6.158, 5.164, 17.023], [9.563, 6.847, 22.853], [2.563, 5.404, 24.372], [9.58, 9.464, 20.352], [1.081, 1.818, 15.24], [5.913, 9.747, 20.436], [2.556, 1.92, 20.77], [2.562, 2.964, 24.31], [0.806, 3.004, 22.361], [9.562, 0.159, 24.379], [2.561, 1.593, 22.841], [7.811, 3.004, 22.357], [9.314, 8.939, 17.193], [9.561, 5.404, 24.373], [0.813, 5.729, 22.558], [10.271, 6.852, 20.553], [0.812, 8.254, 22.371], [9.7, 0.587, 18.904], [0.811, 9.511, 23.953], [6.062, 6.846, 22.851], [6.06, 2.962, 24.312], [2.559, 0.623, 19.2], [5.545, 2.817, 16.753], [9.77, 2.593, 13.7], [4.312, 5.729, 22.554], [2.561, 8.216, 24.325], [9.462, 1.151, 16.715], [8.061, 4.685, 18.649], [2.402, 2.111, 14.278], [4.311, 6.159, 15.471], [9.784, 7.254, 15.284], [0.332, 8.0, 16.769], [9.674, 2.292, 15.505], [3.057, 8.54, 14.25], [7.688, 2.618, 15.142], [4.664, 4.252, 16.156], [3.326, 3.123, 15.277], [10.215, 8.94, 11.985], [6.978, 7.696, 15.808], [0.905, 10.04, 18.734], [9.553, 5.815, 19.3], [9.54, 4.284, 20.571], [3.481, 4.641, 17.478], [0.735, 4.919, 18.889], [1.359, 7.602, 18.318], [6.894, 8.059, 18.328], [5.606, 4.124, 14.463], [4.223, 1.908, 18.796], [9.354, 6.102, 14.159], [2.656, 5.874, 13.407], [7.884, 10.033, 15.034], [2.956, 6.882, 14.81], [4.108, 9.868, 18.684], [0.874, 2.014, 18.789], [7.463, 9.074, 16.681]]}, "run_times": ["melt and quench of 2 cells with the learned potential PET-MAD, 64 runs (173 atoms): 3,516 to 6,441 s each on 4 vCPUs (AMD EPYC).", "r²SCAN relaxation, 128 runs (173 atoms): 107 to 1,546 s each on 16 vCPUs (AMD EPYC, Intel Xeon).", "HSE06 single point, 4 runs (173 atoms): 647 to 3,188 s each on 16 vCPUs (AMD EPYC, Intel Xeon)."]}